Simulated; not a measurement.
{"formula": "BaAg2ZnGa", "space_group": "Imm2", "property": "orbital make-up of the electronic states", "method": {"name": "r²SCAN, with Löwdin's projections of the states", "program": "our DFT code", "known_error": "In our tests on 61 crystals, our DFT code and VASP agreed within 0.05 eV on a centre and 1 point on a share nine times in ten, but another choice of orbitals often changes a share by 10 to 60% of itself, and typically moves a centre by 0.1 eV, or by 0.3 for an early metal's d and 0.7 for a metal's p."}, "notes": ["Our DFT code projects the states on free atoms' orbitals, made orthogonal by Löwdin's method, and our own script averages over energy, so counts and shares are approximate.", "A shell's centre is the mean energy of the middle 80% of its filled states, over all its element's atoms, and its marks are the means around their 10% and 90% points. Its count includes its share of the bonds, so a formally empty shell has one too.", "In our tests against measurement (in arXiv:1505.05245 and arXiv:2007.11150), r²SCAN put the d states of Zn and Cd 1.6 to 3.2 eV too high.", "Energies are from the Fermi level, and states are counted down to −12 eV, or −17 for Ba 5p, Zn 3d, Ga 4s and Ga 4p. A shell may have gaps between its marks, so its centre is a mean and needn't be a level. Weight in a distant band can pull a mark far out, and the centre too.", "Densities of states are of both spins, and are converged to about 5%, except beside narrow peaks and in dips. Those at the Fermi level are averaged over about 0.1 eV, so beside a steep edge they take in its tail.", "The rest of the states lies in shells that aren't named, such as most elements' outer s, or in no orbital, as between the atoms. Most metals' empty p shells aren't projected on, so their neighbours' counts and shares take in part of that weight.", "The empty d shell of Ba is projected on for the shares, and not for the counts.", "The d shell of Ba is wide enough to take in part of the neighbours' states, so its weight at the Fermi level can be too high.", "These states are calculated without spin–orbit coupling, which would split Ba 5p."], "structure": {"cell": {"a": 4.641, "b": 4.648, "c": 10.835}, "sites": [["Ba", "2a", 0, 0, 0], ["Ag", "2a", 0, 0, 0.3821], ["Ag", "2b", 0, 0.5, 0.2436], ["Zn", "2a", 0, 0, 0.6301], ["Ga", "2b", 0, 0.5, 0.7483]], "relaxed_in": "r²SCAN", "starting_structure": "a calculated one from the Alexandria database"}, "values": {"filled_shells": {"Ba 5p": {"electrons_per_atom": 6.0, "centre_eV": -13.66, "lower_mark_eV": -13.8, "upper_mark_eV": -13.3}, "Ag 4d": {"electrons_per_atom": 9.9, "centre_eV": -4.93, "lower_mark_eV": -5.7, "upper_mark_eV": -4.0}, "Zn 3d": {"electrons_per_atom": 10.0, "centre_eV": -7.33, "lower_mark_eV": -7.5, "upper_mark_eV": -7.0}, "Ga 4s": {"electrons_per_atom": 1.6, "centre_eV": -5.82, "lower_mark_eV": -7.8, "upper_mark_eV": -2.0}, "Ga 4p": {"electrons_per_atom": 2.9, "centre_eV": -2.09, "lower_mark_eV": -5.8, "upper_mark_eV": -0.2}}, "states_at_the_fermi_level_per_eV_per_atom": 0.49, "mean_states_per_eV_per_atom_in_ranges_from_the_fermi_level": {"−1.5 to 0 eV": 0.41, "−0.3 to 0 eV": 0.48, "0 to 0.3 eV": 0.43, "0 to 1.5 eV": 0.45}, "shares_at_the_fermi_level_percent": {"Ga 4p": 44, "Ba 5d": 24, "Ag 4d": 4, "Ga 4s": 2, "the rest": 25}, "states_at_the_fermi_level_per_eV_per_atom_of_its_element": {"Ba 5d": 0.6, "Ag 4d": 0.055, "Zn 3d": 0.01, "Ga 4s": 0.04, "Ga 4p": 1.08}}, "ground_state": {"method": "r²SCAN", "program": "our DFT code", "energy_above_hull_meV_per_atom": 67, "magnetic_order": "none"}, "notes_on_the_results": {"notes": ["Within 1.5 eV of the Fermi level the density of states, per eV and atom and averaged over about 0.1 eV, is highest (0.65) at +0.90 eV. Within 1.5 eV of the Fermi level it is lowest (0.23) at −1.40 eV."]}, "run_times": {"this_property": ["Our DFT code, r²SCAN single point with density of states, 2 runs (5 atoms, 8×8×8 k-mesh, 16×16×16 k-mesh for the density of states): 32 to 37 s each on 16 vCPUs (AMD EPYC).", "Of these, the runs added for the analysis of the shells (methods run: r²SCAN) used 8.5 vCPU-minutes.", "Of these, the runs added for the analysis of the Fermi level (methods run: r²SCAN) used 9.9 vCPU-minutes.", "A calculation may also rest on runs that weren't added for it."]}}